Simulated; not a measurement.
{"formula": "Sr3Hf2O7", "space_group": "I4/mmm", "property": "spin–orbit splittings at the band edges", "method": {"name": "r²SCAN with spin–orbit coupling", "program": "dft", "known_error": "In our tests on 11 semiconductors with no atom heavier than tellurium, r²SCAN's split-off energies were typically 5% under the measured ones (in Carrier and Wei, arXiv:cond-mat/0403409), while its gaps are usually too narrow, and its spin splittings have had only one test against measurement (Sakano et al., arXiv:1205.3005)."}, "notes": ["The bands, and so the gap, were made self-consistent with spin–orbit coupling, with no atom moved.", "The crystal has an inversion, which with time reversal keeps every level twofold, so no band's spins are split.", "Coordinates of k are in the reciprocal axes of the conventional cell.", "The remaining notes are on the crystal's structure and ground state.", "The gap in r²SCAN is typically 20 to 30% too narrow, by our tests."], "caution": "The crystal's structure or ground state is in some doubt; see the notes after the results.", "values": {"r²SCAN_gap_without_the_coupling_eV": 4.28, "r²SCAN_gap_with_the_coupling_eV": 4.26, "valence_top_at": "zone-boundary point k = (0.5, 0.5, 0)", "conduction_bottom_at": "Γ", "valence_spin_splitting_meV": 0, "valence_spin_splitting_coefficient_α_eV_Å": 0, "conduction_spin_splitting_meV": 0, "conduction_spin_splitting_coefficient_α_eV_Å": 0}, "structure": {"cell": {"a": 4.108, "c": 20.902}, "sites": [["Sr", "2a", 0, 0, 0], ["Sr", "4e", 0, 0, 0.1865], ["Hf", "4e", 0, 0, 0.4004], ["O", "2b", 0, 0, 0.5], ["O", "4e", 0, 0, 0.3014], ["O", "8g", 0, 0.5, 0.0979]], "relaxed_in": "r²SCAN", "starting_structure": "a calculated one from the Alexandria database"}, "ground_state": {"method": "r²SCAN", "program": "dft", "energy_above_hull_meV_per_atom": 27, "magnetic_order": "none"}, "notes_on_the_results": {"notes": ["Without the coupling, neither edge is a threefold level that lies clear of the other bands, so no split-off energy is given.", "The remaining notes are on the crystal's structure and ground state.", "Another structure of this formula, one from the Materials Project in space group Ccce, lies 15 meV per atom below the crystal."]}, "run_times": {"this_property": ["r²SCAN+SOC single point with band energies (12 atoms, 64 k-points, with a search for the band edges over many further k-points): 13 s on 16 vCPUs (AMD EPYC)."]}}